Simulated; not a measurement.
{"formula": "SrP2O6", "space_group": "P2_1/c", "property": "electric field gradients and quadrupole couplings", "method": {"name": "r²SCAN", "program": "dft", "known_error": "In our tests on 74 crystals, 83 quadrupole couplings of various elements lay typically 10% from the measured ones, and within 25% four times in five, though small ones can be far off."}, "notes": ["The gradients are for atoms at rest. Vzz is the tensor's principal value of largest size. A coupling is the size of eQVzz/h, for the isotope's tabulated quadrupole moment Q (Stone, IAEA, INDC(NDS)-0833, 2021). A site's number counts its element's sites in the structure's order.", "The remaining notes are on the crystal's structure and ground state.", "The gap in r²SCAN is typically 20 to 30% too narrow, by our tests."], "caution": "Some of these results are doubtful; see the notes after them.", "structure": {"cell": {"a": 4.505, "b": 10.923, "c": 10.41, "beta": 91.67}, "sites": [["Sr", "4e", 0.0294, 0.1926, 0.0138], ["P", "4e", 0.0698, 0.5125, 0.7834], ["P", "4e", 0.4358, 0.6519, 0.2071], ["O", "4e", 0.0175, 0.121, 0.6431], ["O", "4e", 0.0411, 0.5141, 0.6398], ["O", "4e", 0.1012, 0.6109, 0.1693], ["O", "4e", 0.395, 0.0279, 0.3306], ["O", "4e", 0.4695, 0.6732, 0.348], ["O", "4e", 0.4985, 0.2485, 0.8858]], "relaxed_in": "r²SCAN", "starting_structure": "a calculated one from the Materials Project"}, "values": {"sites": {"Sr": {"Vzz_1e21_V_per_m2": -5.6, "asymmetry": 0.84, "isotope": "87Sr", "quadrupole_coupling_size_MHz": 41.3, "highest_NQR_line_MHz": 6.47}, "P1": {"Vzz_1e21_V_per_m2": -7.86, "asymmetry": 0.61}, "P2": {"Vzz_1e21_V_per_m2": -7.94, "asymmetry": 0.56}, "O1": {"Vzz_1e21_V_per_m2": 8.07, "asymmetry": 0.17, "Vzz_axis": "towards a neighbouring P", "isotope": "17O", "quadrupole_coupling_size_MHz": 5.0, "highest_NQR_line_MHz": 1.49}, "O2": {"Vzz_1e21_V_per_m2": 8.11, "asymmetry": 0.06, "Vzz_axis": "towards a neighbouring P", "isotope": "17O", "quadrupole_coupling_size_MHz": 5.02, "highest_NQR_line_MHz": 1.5}, "O3": {"Vzz_1e21_V_per_m2": 12.1, "asymmetry": 0.62, "Vzz_axis": "at 27° to its shortest bond (to P)", "isotope": "17O", "quadrupole_coupling_size_MHz": 7.49, "highest_NQR_line_MHz": 2.11}, "O4": {"Vzz_1e21_V_per_m2": 12.7, "asymmetry": 0.53, "Vzz_axis": "at 27° to its shortest bond (to P)", "isotope": "17O", "quadrupole_coupling_size_MHz": 7.88, "highest_NQR_line_MHz": 2.25}, "O5": {"Vzz_1e21_V_per_m2": 7.88, "asymmetry": 0.48, "Vzz_axis": "towards a neighbouring P", "isotope": "17O", "quadrupole_coupling_size_MHz": 4.88, "highest_NQR_line_MHz": 1.4}, "O6": {"Vzz_1e21_V_per_m2": 7.84, "asymmetry": 0.41, "Vzz_axis": "towards a neighbouring P", "isotope": "17O", "quadrupole_coupling_size_MHz": 4.85, "highest_NQR_line_MHz": 1.41}}}, "ground_state": {"method": "r²SCAN", "program": "dft", "energy_above_hull_meV_per_atom": 7, "magnetic_order": "none"}, "notes_on_the_results": {"notes": ["By Löwdin's projections, O2's p orbital along the axis of Vzz holds 1.56 electrons, and the two across it 1.76 each on average; O3's p orbital along the axis of Vzz holds 1.49 electrons, and the two across it 1.79 each on average; O4's p orbital along the axis of Vzz holds 1.48 electrons, and the two across it 1.80 each on average. These counts move charge from anions to cations, so they compare only between sites with like neighbours, and to about 0.03 electron. In our tests such counts followed large changes of a gradient, but not always those of about 10%.", "Where the asymmetry is near 1, Vzz's sign and axis say little.", "The remaining notes are on the crystal's structure and ground state.", "The crystal lies 7 meV per atom above another structure of this formula, a measured one (COD 8104077) in space group P2_1/c too but with its atoms arranged differently."]}, "run_times": {"this_property": ["r²SCAN single point with electric field gradients (36 atoms, 84 k-points): 13 s on 16 vCPUs (AMD EPYC).", "r²SCAN single point (36 atoms, 84 k-points): 20 s on 16 vCPUs (AMD EPYC).", "Together these used 8.8 vCPU-minutes."]}}